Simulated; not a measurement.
{"formula": "BaSr2In9", "space_group": "R-3m", "property": "electric field gradients and quadrupole couplings", "method": {"name": "r²SCAN", "program": "dft", "known_error": "In our tests on 74 crystals, 83 quadrupole couplings of various elements lay typically 10% from the measured ones, and within 25% four times in five, though small ones can be far off."}, "notes": ["The gradients are for atoms at rest. Vzz is the tensor's principal value of largest size. A coupling is the size of eQVzz/h, for the isotope's tabulated quadrupole moment Q (Stone, IAEA, INDC(NDS)-0833, 2021). A site's number counts its element's sites in the structure's order.", "Spin–orbit coupling is left out, which can move the gradients at and beside In. In our tests it moved some heavy elements' by next to nothing, and Bi's in Bi₂Se₃ by over half."], "caution": "Some of these results are doubtful; see the notes after them.", "structure": {"cell": {"a": 6.397, "c": 29.801}, "sites": [["Ba", "3a", 0, 0, 0], ["Sr", "6c", 0, 0, 0.1409], ["In", "3b", 0, 0, 0.5], ["In", "6c", 0, 0, 0.3377], ["In", "18h", 0.1611, 0.8389, 0.2488]], "relaxed_in": "r²SCAN", "starting_structure": "a calculated one from the Alexandria database"}, "values": {"sites": {"Ba": {"Vzz_1e21_V_per_m2": 3.67, "asymmetry": 0.0, "isotope": "137Ba", "quadrupole_coupling_size_MHz": 20.9, "highest_NQR_line_MHz": 10.5}, "Sr": {"Vzz_1e21_V_per_m2": 0.78, "asymmetry": 0.0, "isotope": "87Sr", "quadrupole_coupling_size_MHz": 5.75, "highest_NQR_line_MHz": 0.958}, "In1": {"Vzz_1e21_V_per_m2": 5.13, "asymmetry": 0.0, "Vzz_axis": "along c", "isotope": "115In", "quadrupole_coupling_size_MHz": 95.9, "highest_NQR_line_MHz": 16.0}, "In2": {"Vzz_1e21_V_per_m2": -4.29, "asymmetry": 0.0, "Vzz_axis": "along c", "isotope": "115In", "quadrupole_coupling_size_MHz": 80.0, "highest_NQR_line_MHz": 13.3}, "In3": {"Vzz_1e21_V_per_m2": 4.75, "asymmetry": 0.77, "Vzz_axis": "at 73° to its shortest bond (to In)", "isotope": "115In", "quadrupole_coupling_size_MHz": 88.7, "highest_NQR_line_MHz": 14.0}}}, "ground_state": {"method": "r²SCAN", "program": "dft", "energy_above_hull_meV_per_atom": 102, "magnetic_order": "none"}, "notes_on_the_results": {"notes": ["At In2, a coarser mesh of k-points changes the gradient by 11%.", "By Löwdin's projections, In1's p orbital along the axis of Vzz holds 0.61 electrons, and the two across it 0.75 each on average; In2's p orbital along the axis of Vzz holds 0.63 electrons, and the two across it 0.61 each on average; In3's p orbital along the axis of Vzz holds 0.59 electrons, and the two across it 0.72 each on average. These counts move charge from anions to cations, so they compare only between sites with like neighbours, and to about 0.03 electron. In our tests an imbalance of under 0.2 electron followed the gradient poorly.", "At Ba and Sr, a coarser mesh of k-points may change the gradient by up to a quarter, or by 0.04 × 10²¹ V/m² where it is small."]}, "run_times": {"this_property": ["r²SCAN single point with electric field gradients (12 atoms, 675 k-points): 10 s on 16 vCPUs (AMD EPYC).", "r²SCAN single point with electric field gradients (12 atoms, 256 k-points): 14 s on 4 vCPUs (AMD EPYC).", "r²SCAN single point (12 atoms, 256 k-points): 38 s on 4 vCPUs (AMD EPYC).", "Together these used 6.1 vCPU-minutes."]}}